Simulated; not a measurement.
{"formula": "C24H22Mn3N28", "space_group": "C2", "property": "effective masses", "method": {"name": "r²SCAN+rVV10 without spin–orbit coupling or phonons, as the bare bands' conductivity masses, averaged over each edge's carriers at 300 K", "program": "The DFT code and BoltzTraP2 26.3.1"}, "notes": ["A carrier's mass is the harmonic mean over directions.", "The distance to the next band is the least at one k-point, among the states within 0.1 eV of the edge.", "A density-of-states mass is that of one band with both spins which would hold as many carriers.", "The moments are held in their order, which a real crystal may have lost at 300 K. Another order, even of nearly the same energy, can halve or double a heavy mass.", "Values are capped at 50 mₑ. A heavier mass is only rough, and the interpolation's noise can make it far too light.", "Coordinates of k are in the reciprocal axes of the conventional cell.", "The remaining notes are on the crystal's structure and ground state.", "r²SCAN makes azides too stable beside N₂. So an azide can seem stable though the real one would release energy by giving off N₂.", "Without a U, the gap in r²SCAN+rVV10 of a compound with moments on an open d shell can be several times too narrow.", "r²SCAN+rVV10 can choose the wrong magnetic order, or give one to a crystal that really has none."], "caution": "Some of these results are doubtful; see the notes after them.", "structure": {"cell": {"a": 16.784, "b": 10.728, "c": 12.361, "beta": 129.66}, "sites": [["Mn", "2a", 0, -0.0005, 0], ["Mn", "4c", 0.114, 0.5325, 0.0301], ["C", "4c", 0.0542, 0.0518, 0.2934], ["C", "4c", 0.0989, 0.0327, 0.4331], ["C", "4c", 0.1213, 0.4892, 0.7798], ["C", "4c", 0.1207, 0.5186, 0.6699], ["C", "4c", 0.1349, 0.8783, 0.2927], ["C", "4c", 0.1262, 0.6429, 0.6445], ["C", "4c", 0.1337, 0.696, 0.8389], ["C", "4c", 0.132, 0.7335, 0.7296], ["C", "4c", 0.1389, 0.7862, 0.9335], ["C", "4c", 0.1518, 0.7984, 0.2148], ["C", "4c", 0.1644, 0.9312, 0.5036], ["C", "4c", 0.1825, 0.8526, 0.4325], ["N", "4c", 0.0561, 0.5277, 0.1436], ["N", "4c", 0.0709, 0.9767, 0.2238], ["N", "4c", 0.0923, 0.5386, 0.2639], ["N", "4c", 0.1135, 0.1253, 0.0414], ["N", "4c", 0.114, 0.8288, 0.0891], ["N", "4c", 0.1186, 0.232, 0.0236], ["N", "4c", 0.1251, 0.5503, 0.3785], ["N", "4c", 0.1219, 0.7408, 0.0164], ["N", "4c", 0.114, 0.211, 0.697], ["N", "4c", 0.1269, 0.3363, 0.0062], ["N", "4c", 0.1288, 0.5754, 0.8637], ["N", "4c", 0.16, 0.9047, 0.9314], ["N", "4c", 0.1676, 0.1247, 0.7451], ["N", "4c", 0.2226, 0.0348, 0.7926], ["H", "4c", 0.0019, 0.1294, 0.2349], ["H", "4c", 0.0815, 0.097, 0.4831], ["H", "4c", 0.1164, 0.3933, 0.8024], ["H", "4c", 0.115, 0.4448, 0.6056], ["H", "4c", 0.1247, 0.6682, 0.5584], ["H", "4c", 0.1354, 0.8314, 0.7116], ["H", "4c", 0.1637, 0.9673, 0.9959], ["H", "4c", 0.1815, 0.936, 0.8751], ["H", "4c", 0.196, 0.7131, 0.264], ["H", "4c", 0.2017, 0.9159, 0.6133], ["H", "4c", 0.2329, 0.7722, 0.483]], "relaxed_in": "r²SCAN+rVV10", "starting_structure": "a measured one from the Crystallography Open Database"}, "values": {"electron_mass_mₑ": 14, "electron_masses_by_direction_mₑ": {"along c": 8.3, "along b": 15, "normal to the bc plane": 44}, "electron_density_of_states_mass_mₑ": 6.2, "effective_density_of_conduction_states_at_300_K_per_cm3": 3.8e+20, "conduction_bottom_at": "near k = (0, 0.36, 0)", "distance_to_the_next_conduction_band_of_its_spin_eV": 0.14, "distance_to_the_conduction_bottom_of_the_other_spin_eV": 0.04, "hole_mass_mₑ": 32, "hole_masses_by_direction_mₑ": {"at 7° from a": 18, "along b": 48, "at 7° from the normal to the ab plane": "over 50"}, "hole_density_of_states_mass_mₑ": 6.9, "effective_density_of_valence_states_at_300_K_per_cm3": 4.5e+20, "valence_top_at": "zone-boundary point k = (0, 0, 0.5)", "distance_to_the_next_valence_band_of_its_spin_eV": 0.2, "distance_to_the_valence_top_of_the_other_spin_eV": 0.41}, "ground_state": {"method": "r²SCAN+rVV10", "program": "dft", "energy_above_hull_meV_per_atom": 297, "magnetic_order": "ferrimagnetic", "kind_of_order_is_decided_in_this_method": false}, "notes_on_the_results": {"notes": ["Holes, whose edge lies at the zone-boundary point k = (0, 0, 0.5): 17.5 mₑ at 7° from a, 48.1 along b and 61 at 7° from the normal to the ab plane, with a harmonic mean of 31.8. Their density-of-states mass, that of one band with both spins which would hold as many carriers as all their valleys do, is 6.86 mₑ. At the edge's own wavevector, the next band of its spin lies 0.30 eV lower. Among the states within 0.1 eV of the edge, that vertical distance falls to about 0.20 eV. The other spin's edge lies about 0.41 eV lower.", "HSE06 puts the conduction bottom at Γ, so the electrons' masses may differ from these.", "The gap of these bands, 0.73 eV, is well under HSE06's, 1.81, so their edges may be other states than the real ones, or have other shapes.", "The remaining notes are on the crystal's structure and ground state.", "Its volume ends 6% smaller than in the measured structure from which it began. The calculation leaves out thermal and zero-point expansion.", "The magnetic order is undecided, since the lowest states are too close to rank with confidence."], "on_the_method": {"known_error": "We have no test on magnets or on bands as narrow as its electrons' and holes', whose masses depend strongly on the functional, and whose real carriers often hop as small polarons."}}, "run_times": {"this_property": ["r²SCAN+rVV10 single point with band energies, 5 runs (77 atoms, 48 k-points, spin-polarised): from 56 s (bands at 1 k-point) to 6.8 min (bands at 320 k-points) on 16 vCPUs (AMD EPYC), summing to 19 min.", "BoltzTraP2, band interpolation and Boltzmann transport (77 atoms, 9 bands, 100 irreducible k-points): 3 s on 4 vCPUs (AMD EPYC).", "Together these used 5.0 vCPU-hours."]}}